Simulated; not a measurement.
{"formula": "ZnIn2Ga2", "space_group": "P4/mbm", "property": "Bader charges", "method": {"name": "r²SCAN, with Bader's analysis of the density", "program": "our DFT code", "known_error": "In our tests on over 100 crystals, our DFT code's and VASP's mean charges of an element differed by 0.01 e in the median, and by about 0.3 e at most, in perchlorates, where our DFT code's match a calculation with all the electrons."}, "notes": ["A Bader charge is not an oxidation state: in a salt it's usually smaller, and in an alloy it also counts how the atoms share the space.", "Our own script averages the atoms' charges, and gives any maximum of the density on a bond between two like atoms of a non-metal or metalloid to those atoms.", "Electrons between the atoms, as in an electride, count as an atom's unless the density has a maximum there."], "structure": {"cell": {"a": 6.641, "c": 4.843}, "sites": [["Zn", "2a", 0, 0, 0], ["In", "4h", 0.1772, 0.6772, 0.5], ["Ga", "4g", 0.362, 0.862, 0]], "relaxed_in": "r²SCAN", "starting_structure": "a calculated one from the Alexandria database"}, "values": {"mean_charges_e": {"Zn": -0.05, "In": 0.17, "Ga": -0.14}, "mean_basin_volumes_Å3": {"Zn": 18.3, "In": 24.9, "Ga": 19.4}}, "ground_state": {"method": "r²SCAN", "program": "our DFT code", "energy_above_hull_meV_per_atom": 110, "magnetic_order": "none"}, "run_times": {"this_property": ["Our DFT code, r²SCAN single point with Bader charges (10 atoms, 432 k-points): 27 s on 4 vCPUs (AMD EPYC)."]}}